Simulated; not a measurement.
{"formula": "LaNiSb", "space_group": "P-6m2", "property": "band gap", "method": {"name": "HSE06, without phonons or spin–orbit coupling", "program": "dft", "known_error": "In our tests HSE06 closed several narrow gaps, of up to 0.3 eV, and an optical one of 0.75 eV. A zero can also be false where the real crystal has a lower symmetry."}, "caution": "The crystal's structure or ground state is in some doubt; see the notes after the results.", "structure": {"cell": {"a": 4.386, "c": 4.303}, "sites": [["La", "1a", 0, 0, 0], ["Ni", "1d", "1/3", "2/3", 0.5], ["Sb", "1f", "2/3", "1/3", 0.5]], "relaxed_in": "r²SCAN", "starting_structure": "a guess, made by putting other elements into another crystal's structure, and relaxing or resizing it with learned potentials"}, "values": {"band_gap_eV": 0.0, "band_gap_with_spin_orbit_eV": null}, "ground_state": {"method": "r²SCAN", "program": "dft", "energy_above_hull_meV_per_atom": 69, "band_gap_eV": 0.0, "band_gap_with_spin_orbit_eV": 0.0, "magnetic_order": "none"}, "notes_on_the_results": {"notes": ["HSE06 with spin–orbit coupling wasn't run, since so plain a metal would have no gap with it either.", "The remaining notes are on the crystal's structure and ground state.", "Another structure of this formula, one from the Materials Project in space group P6_3/mmc, lies 15 meV per atom below the crystal."]}, "run_times": {"this_property": ["HSE06 single point with band energies (3 atoms, 252 k-points, bands at 5 k-points): 27 s on 16 vCPUs (Intel Xeon)."]}}